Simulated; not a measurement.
{"material": "amorphous Ga₀.₆Zn₀.₄O₁.₃ on Si", "family": "amorphous insulators on silicon, germanium and other cubic channels", "design": {"channel": "Si", "host": "Ga", "guest": "Zn", "share": 0.4, "nitrogen": 0}, "what": "one periodic stack of amorphous Ga₀.₆Zn₀.₄O₁.₃ and Si(001), with two interfaces", "formula": "Ga36Zn24O94Si88", "method": "A stack is periodic, with two abrupt interfaces on Si(001), and has no native oxide, interlayer, hydrogen or fixed charge. The insulator has just enough extra anions to take the electrons of the faces' cut bonds. The insulator was melted and quenched between the faces by the learned potential PET-MAD, with every mass set to 25 u, under restraints that keep the channel whole, its back bonds free of anions, the anions apart and the film unpolarised. Then r²SCAN relaxed it for up to about eight steps at one k-point, with the channel's inner planes held, and lined up the two sides by the potentials at their atoms. The insulator's edges are medians over 6 cells of the glass alone, which PET-MAD quenched and r²SCAN relaxed. They are from PBE0 with 1/ε∞ of exact exchange, in one snapshot of PET-MAD's zero-point and 300 K vibrations. The channel's edges are HSE06's at r²SCAN's lattice, with the valence edge raised as spin–orbit coupling raises r²SCAN's. The code is our DFT code, but for the channel's lattice and spin–orbit shift and the glass's ε∞, which are VASP's.", "check_against_measurements": {"summary": "This method failed its check, against internal photoemission from one group on 12 channels and photoemission from seven groups on silicon. Between channels, a change in the insulator's conduction edge over the channel's valence edge was 0.68 eV off (root mean square), where 0.5 was allowed and predicting no change gives 0.70. A change of insulator was 0.69 eV off for electrons, against 0.64, and 0.87 for holes, against 0.92. Without silica, both were about twice as far off as predicting no change. Against internal photoemission, the conduction edges of insulators other than silica lay 0.5 eV too low on silicon, on average, and 0.5 eV too high on germanium. Barriers for holes were 0.7 eV too high on average, and Al₂O₃'s and HfO₂'s on silicon 0.9 to 2.3 eV too high. Nine of the alloy channels weren't compared, SiGe among them. The channel's gap, which the barrier for electrons subtracts, is unchecked, as are the density, the permittivity and the bonds.", "properties": {}}, "caveats": ["The potential feels no long-range field, and it sets where the ions near the interface end up, and so the interface's dipole. Melting eight pairs again in r²SCAN moved their mean barriers by up to 0.7 eV, and the standard errors leave that out.", "A stack has a gap if r²SCAN gives it over 0.3 eV at its one k-point. The others are averaged in, and the mean is unsound if they are the majority.", "By our own rule, a cell is partly crystallised if its cations' strongest Bragg peak is over half a perfect crystal's. Glassy ones have 0.15 to 0.4 of it, and some lie between.", "The hybrid's gaps of these glasses can miss those of real films by about 2 eV either way. Silica's is 9.9 eV against a measured 8.9 (Afanas'ev and Stesmans, 2000)."], "this_stack": {"electron_barrier_ev": null, "hole_barrier_ev": null, "r2scan_gap_at_one_k_point_ev": 0.078}, "mean_of_all_stacks": {"electron_barrier_ev": null, "hole_barrier_ev": null, "percent_with_a_gap": 30.0}, "partly_crystallised": false, "strongest_bragg_peak_of_the_cations": 0.307, "mean_atom_of_the_channel_faces": {"bonds_to_insulator_anions": 2.0, "bonds_to_insulator_cations": 0.0, "bonds_along_the_face": 0.0, "share_with_under_four_bonds": 0.0}, "largest_force_left_ev_angstrom": 0.023, "quench_ps": 15.3, "structure_from_learned_potential": {"lattice_angstrom": [[10.88, 0.0, 0.0], [0.0, 10.88, 0.0], [0.0, 0.0, 32.62]], "sites_fractional": [["Si", 0.9778, 0.9779, 0.4157], ["Si", 0.2725, 0.2784, 0.4161], ["Si", 0.9824, 0.4742, 0.4169], ["Si", 0.2561, 0.7789, 0.4176], ["Si", 0.4711, 0.9828, 0.4198], ["Si", 0.7716, 0.2687, 0.4207], ["Si", 0.478, 0.491, 0.4181], ["Si", 0.7693, 0.7696, 0.4166], ["Si", 0.1235, 0.3733, 0.3741], ["Si", 0.3726, 0.1252, 0.3764], ["Si", 0.1196, 0.8772, 0.3727], ["Si", 0.3669, 0.6297, 0.3775], ["Si", 0.6264, 0.3782, 0.379], ["Si", 0.8704, 0.125, 0.3768], ["Si", 0.619, 0.8765, 0.3779], ["Si", 0.8758, 0.6227, 0.3767], ["Si", 0.9987, 0.2455, 0.3338], ["Si", 0.2486, 0.003, 0.3333], ["Si", 0.9988, 0.7458, 0.3333], ["Si", 0.2481, 0.5024, 0.3339], ["Si", 0.5024, 0.2507, 0.3354], ["Si", 0.7453, 0.0, 0.3348], ["Si", 0.4985, 0.7492, 0.335], ["Si", 0.7488, 0.5001, 0.3347], ["Si", 0.125, 0.125, 0.2918], ["Si", 0.375, 0.375, 0.2918], ["Si", 0.125, 0.625, 0.2918], ["Si", 0.375, 0.875, 0.2918], ["Si", 0.625, 0.125, 0.2918], ["Si", 0.875, 0.375, 0.2918], ["Si", 0.625, 0.625, 0.2918], ["Si", 0.875, 0.875, 0.2918], ["Si", 0.0, 0.0, 0.2501], ["Si", 0.25, 0.25, 0.2501], ["Si", 0.0, 0.5, 0.2501], ["Si", 0.25, 0.75, 0.2501], ["Si", 0.5, 0.0, 0.2501], ["Si", 0.75, 0.25, 0.2501], ["Si", 0.5, 0.5, 0.2501], ["Si", 0.75, 0.75, 0.2501], ["Si", 0.125, 0.375, 0.2085], ["Si", 0.375, 0.125, 0.2085], ["Si", 0.125, 0.875, 0.2085], ["Si", 0.375, 0.625, 0.2085], ["Si", 0.625, 0.375, 0.2085], ["Si", 0.875, 0.125, 0.2085], ["Si", 0.625, 0.875, 0.2085], ["Si", 0.875, 0.625, 0.2085], ["Si", 0.0, 0.25, 0.1668], ["Si", 0.25, 0.0, 0.1668], ["Si", 0.0, 0.75, 0.1668], ["Si", 0.25, 0.5, 0.1668], ["Si", 0.5, 0.25, 0.1668], ["Si", 0.75, 0.0, 0.1668], ["Si", 0.5, 0.75, 0.1668], ["Si", 0.75, 0.5, 0.1668], ["Si", 0.125, 0.125, 0.1251], ["Si", 0.375, 0.375, 0.1251], ["Si", 0.125, 0.625, 0.1251], ["Si", 0.375, 0.875, 0.1251], ["Si", 0.625, 0.125, 0.1251], ["Si", 0.875, 0.375, 0.1251], ["Si", 0.625, 0.625, 0.1251], ["Si", 0.875, 0.875, 0.1251], ["Si", 0.0014, 0.0024, 0.083], ["Si", 0.2489, 0.2495, 0.082], ["Si", 0.0049, 0.4994, 0.0825], ["Si", 0.251, 0.7476, 0.0839], ["Si", 0.5019, 0.0014, 0.0819], ["Si", 0.7532, 0.2474, 0.0824], ["Si", 0.506, 0.4997, 0.0829], ["Si", 0.7477, 0.7498, 0.0823], ["Si", 0.1311, 0.3791, 0.0383], ["Si", 0.3764, 0.1272, 0.0399], ["Si", 0.1286, 0.8748, 0.0429], ["Si", 0.3851, 0.6324, 0.0425], ["Si", 0.6341, 0.3765, 0.0407], ["Si", 0.883, 0.1289, 0.0392], ["Si", 0.6279, 0.8778, 0.0388], ["Si", 0.8763, 0.6227, 0.042], ["Si", 0.9875, 0.274, 0.9954], ["Si", 0.2689, 0.9779, 0.0], ["Si", 0.9795, 0.7723, 0.0035], ["Si", 0.2893, 0.4872, 0.0012], ["Si", 0.4902, 0.2718, 0.0002], ["Si", 0.7778, 0.9824, 0.9985], ["Si", 0.4811, 0.7743, 0.9968], ["Si", 0.7793, 0.4811, 0.9975], ["Ga", 0.6317, 0.6032, 0.4944], ["O", 0.7207, 0.7163, 0.4607], ["Zn", 0.5412, 0.0754, 0.5821], ["Zn", 0.2338, 0.2791, 0.6364], ["O", 0.511, 0.6404, 0.7372], ["Ga", 0.5422, 0.0987, 0.7443], ["O", 0.3921, 0.6022, 0.8336], ["O", 0.5187, 0.045, 0.4609], ["Ga", 0.7494, 0.7965, 0.845], ["Ga", 0.0491, 0.0525, 0.6458], ["O", 0.4624, 0.1365, 0.8558], ["Ga", 0.9952, 0.8291, 0.9087], ["O", 0.8621, 0.5446, 0.5948], ["Ga", 0.3882, 0.5464, 0.7156], ["Zn", 0.762, 0.4289, 0.6791], ["O", 0.641, 0.7185, 0.5372], ["O", 0.0456, 0.0316, 0.4553], ["O", 0.1873, 0.5575, 0.5241], ["Ga", 0.5324, 0.9788, 0.8282], ["O", 0.9521, 0.1521, 0.6799], ["O", 0.6615, 0.0288, 0.7054], ["O", 0.6525, 0.6915, 0.8766], ["O", 0.0602, 0.3321, 0.6172], ["O", 0.927, 0.8006, 0.5922], ["O", 0.7226, 0.476, 0.5138], ["Ga", 0.5427, 0.5252, 0.6305], ["Ga", 0.03, 0.3023, 0.6952], ["O", 0.4632, 0.442, 0.6747], ["O", 0.4188, 0.2579, 0.5265], ["Zn", 0.2813, 0.9224, 0.5677], ["O", 0.8563, 0.8336, 0.8023], ["O", 0.2187, 0.2536, 0.4621], ["O", 0.8865, 0.3338, 0.547], ["O", 0.7929, 0.305, 0.7991], ["Zn", 0.7033, 0.3355, 0.5553], ["O", 0.0267, 0.726, 0.957], ["O", 0.7386, 0.5525, 0.9569], ["O", 0.1792, 0.7618, 0.4608], ["Ga", 0.6663, 0.3759, 0.7652], ["O", 0.7409, 0.4894, 0.7348], ["Ga", 0.3511, 0.76, 0.6441], ["Zn", 0.7805, 0.1009, 0.5056], ["O", 0.2928, 0.479, 0.7575], ["O", 0.4706, 0.1972, 0.6194], ["O", 0.681, 0.8163, 0.6203], ["O", 0.9446, 0.1006, 0.8057], ["O", 0.0426, 0.3262, 0.7527], ["Ga", 0.4681, 0.4571, 0.848], ["Zn", 0.4753, 0.2003, 0.9104], ["Ga", 0.0133, 0.2478, 0.5716], ["O", 0.5763, 0.2671, 0.7354], ["Zn", 0.1384, 0.4082, 0.4932], ["O", 0.2153, 0.09, 0.6412], ["Ga", 0.3076, 0.2006, 0.8435], ["O", 0.6501, 0.0539, 0.788], ["Zn", 0.6229, 0.8899, 0.6717], ["O", 0.5502, 0.2146, 0.9601], ["Ga", 0.9313, 0.7924, 0.7008], ["Ga", 0.1753, 0.1524, 0.9291], ["Zn", 0.1617, 0.94, 0.4848], ["O", 0.2478, 0.176, 0.7897], ["Ga", 0.787, 0.051, 0.904], ["O", 0.9314, 0.676, 0.6598], ["O", 0.2372, 0.9502, 0.7221], ["O", 0.881, 0.3762, 0.9849], ["O", 0.3727, 0.8756, 0.9875], ["Ga", 0.7185, 0.3503, 0.8533], ["O", 0.0241, 0.8943, 0.664], ["O", 0.1596, 0.7822, 0.8959], ["O", 0.949, 0.9852, 0.8957], ["O", 0.0505, 0.761, 0.7385], ["O", 0.5906, 0.4005, 0.8142], ["Ga", 0.0629, 0.7592, 0.625], ["O", 0.3041, 0.26, 0.9255], ["Zn", 0.7752, 0.1003, 0.824], ["Zn", 0.0504, 0.0348, 0.8462], ["Ga", 0.7017, 0.5541, 0.9038], ["O", 0.0822, 0.612, 0.8174], ["O", 0.7617, 0.1976, 0.8751], ["O", 0.4658, 0.9201, 0.5738], ["O", 0.2598, 0.5429, 0.9547], ["O", 0.6522, 0.164, 0.5449], ["O", 0.8735, 0.8734, 0.4297], ["O", 0.5225, 0.7213, 0.9533], ["Ga", 0.4445, 0.3179, 0.5795], ["Zn", 0.5164, 0.7833, 0.9008], ["O", 0.0547, 0.5189, 0.4574], ["O", 0.0407, 0.2259, 0.9522], ["O", 0.1581, 0.922, 0.8126], ["O", 0.7213, 0.2109, 0.4641], ["Zn", 0.4746, 0.7151, 0.7909], ["O", 0.6863, 0.2799, 0.6592], ["Zn", 0.7998, 0.7869, 0.5111], ["Ga", 0.9927, 0.4912, 0.6298], ["Ga", 0.5597, 0.783, 0.5814], ["O", 0.0927, 0.5151, 0.8978], ["Zn", 0.7262, 0.8944, 0.7642], ["O", 0.7316, 0.0324, 0.9549], ["O", 0.8813, 0.8755, 0.9868], ["O", 0.5101, 0.5515, 0.462], ["Ga", 0.5207, 0.2672, 0.6756], ["O", 0.5738, 0.4262, 0.5855], ["O", 0.002, 0.0764, 0.5884], ["Zn", 0.2328, 0.3112, 0.7509], ["O", 0.4314, 0.8809, 0.8632], ["O", 0.4568, 0.6666, 0.6111], ["Zn", 0.0231, 0.7801, 0.7978], ["O", 0.7644, 0.8013, 0.7131], ["O", 0.9051, 0.7234, 0.8762], ["O", 0.4316, 0.9997, 0.7783], ["O", 0.8789, 0.3711, 0.4307], ["O", 0.8451, 0.9525, 0.5229], ["Ga", 0.1536, 0.6436, 0.9291], ["O", 0.2678, 0.0289, 0.5216], ["O", 0.1974, 0.3043, 0.6927], ["O", 0.3189, 0.3716, 0.8501], ["O", 0.3143, 0.3958, 0.6014], ["O", 0.6082, 0.8198, 0.8049], ["O", 0.8261, 0.4826, 0.8676], ["Ga", 0.8027, 0.6914, 0.6217], ["O", 0.2239, 0.8251, 0.6134], ["Ga", 0.8705, 0.5108, 0.5387], ["O", 0.3819, 0.3778, 0.4261], ["O", 0.3629, 0.8801, 0.4305], ["O", 0.1189, 0.5977, 0.6174], ["O", 0.2886, 0.674, 0.6892], ["Ga", 0.3283, 0.0229, 0.6778], ["O", 0.2012, 0.0135, 0.9578], ["Zn", 0.2646, 0.8554, 0.8556], ["O", 0.4239, 0.1413, 0.701], ["Ga", 0.2472, 0.5839, 0.8013], ["Ga", 0.9726, 0.9272, 0.5585], ["Ga", 0.9747, 0.5709, 0.8614], ["O", 0.3953, 0.3865, 0.9917], ["O", 0.139, 0.2792, 0.5355], ["O", 0.1776, 0.1264, 0.8724], ["Ga", 0.2164, 0.779, 0.7287], ["O", 0.5885, 0.4273, 0.8896], ["O", 0.686, 0.5849, 0.6539], ["Zn", 0.2327, 0.4045, 0.9044], ["Zn", 0.7741, 0.1442, 0.682], ["Ga", 0.2627, 0.0103, 0.7757], ["O", 0.1035, 0.8433, 0.533], ["Zn", 0.5492, 0.1837, 0.4929], ["Ga", 0.9458, 0.253, 0.7869], ["O", 0.4365, 0.8938, 0.6647], ["O", 0.9268, 0.6546, 0.5148], ["Zn", 0.6748, 0.6426, 0.7165], ["O", 0.9373, 0.4312, 0.6785], ["Zn", 0.2242, 0.5223, 0.5782], ["Ga", 0.2664, 0.1912, 0.5133], ["O", 0.2902, 0.7352, 0.7769], ["O", 0.6988, 0.9558, 0.8654], ["Ga", 0.0927, 0.6832, 0.5042]]}, "structure_after_r2scan": {"lattice_angstrom": [[10.88, 0.0, 0.0], [0.0, 10.88, 0.0], [0.0, 0.0, 32.62]], "sites_fractional": [["Si", 0.9744, 0.9771, 0.4162], ["Si", 0.2721, 0.2758, 0.4151], ["Si", 0.9813, 0.4735, 0.4168], ["Si", 0.257, 0.7769, 0.4165], ["Si", 0.4719, 0.9786, 0.4197], ["Si", 0.771, 0.2698, 0.4206], ["Si", 0.4754, 0.488, 0.4178], ["Si", 0.7682, 0.7671, 0.4159], ["Si", 0.1224, 0.3723, 0.3742], ["Si", 0.3733, 0.1228, 0.3767], ["Si", 0.1186, 0.8779, 0.3732], ["Si", 0.3662, 0.6274, 0.3772], ["Si", 0.6255, 0.3782, 0.3792], ["Si", 0.8687, 0.1249, 0.3771], ["Si", 0.6183, 0.8741, 0.3777], ["Si", 0.8761, 0.622, 0.3766], ["Si", 0.9976, 0.2446, 0.3338], ["Si", 0.2483, 0.002, 0.3333], ["Si", 0.999, 0.746, 0.3333], ["Si", 0.2472, 0.501, 0.3336], ["Si", 0.5021, 0.25, 0.3354], ["Si", 0.7449, 0.999, 0.3347], ["Si", 0.4977, 0.7478, 0.3346], ["Si", 0.7487, 0.4993, 0.3346], ["Si", 0.125, 0.125, 0.2918], ["Si", 0.375, 0.375, 0.2918], ["Si", 0.125, 0.625, 0.2918], ["Si", 0.375, 0.875, 0.2918], ["Si", 0.625, 0.125, 0.2918], ["Si", 0.875, 0.375, 0.2918], ["Si", 0.625, 0.625, 0.2918], ["Si", 0.875, 0.875, 0.2918], ["Si", 0.0, 0.0, 0.2501], ["Si", 0.25, 0.25, 0.2501], ["Si", 0.0, 0.5, 0.2501], ["Si", 0.25, 0.75, 0.2501], ["Si", 0.5, 0.0, 0.2501], ["Si", 0.75, 0.25, 0.2501], ["Si", 0.5, 0.5, 0.2501], ["Si", 0.75, 0.75, 0.2501], ["Si", 0.125, 0.375, 0.2085], ["Si", 0.375, 0.125, 0.2085], ["Si", 0.125, 0.875, 0.2085], ["Si", 0.375, 0.625, 0.2085], ["Si", 0.625, 0.375, 0.2085], ["Si", 0.875, 0.125, 0.2085], ["Si", 0.625, 0.875, 0.2085], ["Si", 0.875, 0.625, 0.2085], ["Si", 0.0, 0.25, 0.1668], ["Si", 0.25, 0.0, 0.1668], ["Si", 0.0, 0.75, 0.1668], ["Si", 0.25, 0.5, 0.1668], ["Si", 0.5, 0.25, 0.1668], ["Si", 0.75, 0.0, 0.1668], ["Si", 0.5, 0.75, 0.1668], ["Si", 0.75, 0.5, 0.1668], ["Si", 0.125, 0.125, 0.1251], ["Si", 0.375, 0.375, 0.1251], ["Si", 0.125, 0.625, 0.1251], ["Si", 0.375, 0.875, 0.1251], ["Si", 0.625, 0.125, 0.1251], ["Si", 0.875, 0.375, 0.1251], ["Si", 0.625, 0.625, 0.1251], ["Si", 0.875, 0.875, 0.1251], ["Si", 0.0008, 0.0021, 0.0831], ["Si", 0.2492, 0.249, 0.0822], ["Si", 0.0048, 0.4991, 0.0828], ["Si", 0.2508, 0.7475, 0.0841], ["Si", 0.501, 0.0011, 0.0821], ["Si", 0.7527, 0.2478, 0.0826], ["Si", 0.5055, 0.4991, 0.083], ["Si", 0.7476, 0.75, 0.0827], ["Si", 0.1302, 0.3781, 0.0385], ["Si", 0.3749, 0.1258, 0.0397], ["Si", 0.1279, 0.8743, 0.0431], ["Si", 0.3836, 0.6313, 0.0426], ["Si", 0.6328, 0.3757, 0.0405], ["Si", 0.8816, 0.1282, 0.0393], ["Si", 0.6267, 0.877, 0.0391], ["Si", 0.8751, 0.6221, 0.0424], ["Si", 0.9861, 0.273, 0.9965], ["Si", 0.2676, 0.9758, 0.0003], ["Si", 0.9779, 0.7721, 0.0046], ["Si", 0.2886, 0.4848, 0.0019], ["Si", 0.4891, 0.2696, 0.0006], ["Si", 0.776, 0.9814, 0.9994], ["Si", 0.4802, 0.7728, 0.9979], ["Si", 0.7786, 0.4802, 0.9986], ["Ga", 0.6296, 0.5979, 0.4931], ["O", 0.7195, 0.7108, 0.4601], ["Zn", 0.5319, 0.0673, 0.5788], ["Zn", 0.2302, 0.2708, 0.6356], ["O", 0.5058, 0.6343, 0.7368], ["Ga", 0.5377, 0.092, 0.7443], ["O", 0.3884, 0.597, 0.8326], ["O", 0.5236, 0.0355, 0.4616], ["Ga", 0.7462, 0.7933, 0.8456], ["Ga", 0.0441, 0.0425, 0.6447], ["O", 0.4557, 0.1297, 0.8563], ["Ga", 0.9923, 0.8266, 0.9095], ["O", 0.856, 0.5378, 0.594], ["Ga", 0.3833, 0.5401, 0.715], ["Zn", 0.7552, 0.4225, 0.6786], ["O", 0.64, 0.7089, 0.5373], ["O", 0.0376, 0.0292, 0.4572], ["O", 0.1858, 0.5476, 0.5235], ["Ga", 0.5276, 0.9735, 0.8284], ["O", 0.9472, 0.1425, 0.6789], ["O", 0.6551, 0.0213, 0.7048], ["O", 0.6504, 0.6908, 0.8778], ["O", 0.055, 0.3225, 0.6166], ["O", 0.9224, 0.794, 0.5918], ["O", 0.7178, 0.4694, 0.5135], ["Ga", 0.5373, 0.5162, 0.6294], ["Ga", 0.0253, 0.2934, 0.6934], ["O", 0.459, 0.4343, 0.6744], ["O", 0.414, 0.2454, 0.5264], ["Zn", 0.2729, 0.9054, 0.5642], ["O", 0.8521, 0.8281, 0.8024], ["O", 0.2162, 0.2492, 0.4614], ["O", 0.8835, 0.328, 0.5473], ["O", 0.7889, 0.3023, 0.7991], ["Zn", 0.6989, 0.3262, 0.5526], ["O", 0.0244, 0.7253, 0.9576], ["O", 0.7387, 0.5515, 0.9575], ["O", 0.1789, 0.7551, 0.4597], ["Ga", 0.6603, 0.3697, 0.7655], ["O", 0.7332, 0.4824, 0.7343], ["Ga", 0.3468, 0.7529, 0.643], ["Zn", 0.7733, 0.0887, 0.5022], ["O", 0.2874, 0.4732, 0.757], ["O", 0.4654, 0.1878, 0.6186], ["O", 0.6752, 0.8088, 0.6199], ["O", 0.9384, 0.0964, 0.8062], ["O", 0.0362, 0.3158, 0.7509], ["Ga", 0.4643, 0.4534, 0.8483], ["Zn", 0.4681, 0.192, 0.9112], ["Ga", 0.01, 0.2384, 0.5703], ["O", 0.5722, 0.2597, 0.7356], ["Zn", 0.1422, 0.3991, 0.4915], ["O", 0.2093, 0.083, 0.6416], ["Ga", 0.302, 0.1978, 0.8438], ["O", 0.6469, 0.0471, 0.7876], ["Zn", 0.6165, 0.8848, 0.6704], ["O", 0.5477, 0.214, 0.9596], ["Ga", 0.927, 0.7844, 0.7001], ["Ga", 0.1702, 0.1492, 0.9299], ["Zn", 0.1546, 0.9289, 0.4833], ["O", 0.2438, 0.1727, 0.7897], ["Ga", 0.783, 0.0493, 0.9047], ["O", 0.9248, 0.6681, 0.6593], ["O", 0.2341, 0.9455, 0.7224], ["O", 0.8802, 0.3755, 0.9857], ["O", 0.3725, 0.8746, 0.9878], ["Ga", 0.7148, 0.3482, 0.854], ["O", 0.0221, 0.8848, 0.6634], ["O", 0.1561, 0.7781, 0.896], ["O", 0.9447, 0.9819, 0.896], ["O", 0.0462, 0.7567, 0.7382], ["O", 0.5846, 0.3915, 0.8147], ["Ga", 0.0581, 0.7491, 0.6238], ["O", 0.3, 0.2553, 0.9261], ["Zn", 0.7689, 0.0955, 0.8246], ["Zn", 0.0458, 0.0321, 0.8466], ["Ga", 0.6987, 0.553, 0.9049], ["O", 0.0782, 0.6062, 0.8172], ["O", 0.7581, 0.1949, 0.8752], ["O", 0.4582, 0.9099, 0.573], ["O", 0.2573, 0.5386, 0.9548], ["O", 0.6488, 0.1545, 0.5437], ["O", 0.871, 0.871, 0.4303], ["O", 0.5214, 0.7183, 0.9542], ["Ga", 0.4397, 0.3089, 0.5787], ["Zn", 0.5133, 0.7821, 0.9023], ["O", 0.0551, 0.5179, 0.4579], ["O", 0.0371, 0.2244, 0.9527], ["O", 0.1546, 0.9186, 0.8132], ["O", 0.7191, 0.2098, 0.464], ["Zn", 0.4698, 0.7108, 0.7905], ["O", 0.6811, 0.2713, 0.6599], ["Zn", 0.7983, 0.7788, 0.5102], ["Ga", 0.9852, 0.4813, 0.6286], ["Ga", 0.5555, 0.7754, 0.5802], ["O", 0.09, 0.5131, 0.8983], ["Zn", 0.7217, 0.8861, 0.7641], ["O", 0.727, 0.0272, 0.9552], ["O", 0.8808, 0.8756, 0.9873], ["O", 0.5048, 0.5471, 0.4623], ["Ga", 0.5156, 0.2592, 0.6752], ["O", 0.5702, 0.4152, 0.5853], ["O", 0.9986, 0.0673, 0.5875], ["Zn", 0.2259, 0.3055, 0.7501], ["O", 0.4282, 0.8745, 0.8633], ["O", 0.4534, 0.6589, 0.6106], ["Zn", 0.0182, 0.7734, 0.7975], ["O", 0.7603, 0.7943, 0.7131], ["O", 0.9035, 0.7212, 0.8761], ["O", 0.4267, 0.9953, 0.7787], ["O", 0.8781, 0.3716, 0.4322], ["O", 0.8391, 0.9448, 0.5227], ["Ga", 0.1499, 0.6409, 0.9301], ["O", 0.2638, 0.0177, 0.5197], ["O", 0.1926, 0.2981, 0.6918], ["O", 0.3154, 0.3681, 0.8511], ["O", 0.311, 0.3883, 0.6012], ["O", 0.6039, 0.8142, 0.805], ["O", 0.8225, 0.4804, 0.868], ["Ga", 0.7975, 0.6845, 0.6206], ["O", 0.2189, 0.8143, 0.6121], ["Ga", 0.8663, 0.5027, 0.5378], ["O", 0.3807, 0.3742, 0.4272], ["O", 0.3625, 0.8773, 0.4311], ["O", 0.1126, 0.5868, 0.6173], ["O", 0.2852, 0.6691, 0.6888], ["Ga", 0.3235, 0.0162, 0.6774], ["O", 0.2, 0.0095, 0.9576], ["Zn", 0.261, 0.8512, 0.8562], ["O", 0.4196, 0.134, 0.7008], ["Ga", 0.2428, 0.5791, 0.8009], ["Ga", 0.9693, 0.9182, 0.557], ["Ga", 0.9716, 0.5672, 0.862], ["O", 0.3935, 0.384, 0.9915], ["O", 0.137, 0.2695, 0.5352], ["O", 0.1706, 0.1268, 0.8726], ["Ga", 0.2121, 0.7743, 0.7281], ["O", 0.5857, 0.4283, 0.8896], ["O", 0.6799, 0.5771, 0.6533], ["Zn", 0.23, 0.4023, 0.9067], ["Zn", 0.7698, 0.136, 0.6819], ["Ga", 0.2576, 0.0064, 0.776], ["O", 0.0999, 0.8325, 0.5324], ["Zn", 0.5457, 0.1805, 0.4911], ["Ga", 0.939, 0.2465, 0.7858], ["O", 0.4307, 0.8866, 0.6644], ["O", 0.9245, 0.6461, 0.5148], ["Zn", 0.6696, 0.6364, 0.7157], ["O", 0.9304, 0.4216, 0.6774], ["Zn", 0.2179, 0.5126, 0.5777], ["Ga", 0.2613, 0.1797, 0.5117], ["O", 0.2852, 0.7302, 0.7765], ["O", 0.696, 0.9537, 0.8653], ["Ga", 0.0891, 0.6663, 0.4997]]}, "definitions": "The barrier for holes is the channel's valence edge less the insulator's, and that for electrons is the insulator's conduction edge less the channel's. By our own rule, the glass's valence edge passes over one filled level for every 20 anions, which in oxides usually puts it 0.2 to 0.7 eV under the highest, and with nitrogen can put it further. Its conduction edge passes over up to as many empty levels that are spread over fewer than ten atoms.", "notes_on_the_results": {"why_null": "Most of this design's stacks have no gap, so charge can cross their interfaces and pin the line-up. The mean barriers are left null, as are those of each stack with no gap."}, "run_times": ["r²SCAN and HSE06 on the channel's crystal in our DFT code (8 atoms): 26 s on 16 vCPUs (Intel Xeon).", "melt, quench and vibrations of the glass with PET-MAD, 6 runs (131 atoms): 2,308 to 2,856 s each on 4 vCPUs (AMD EPYC).", "r²SCAN relaxation of the glass in our DFT code, 6 runs (131 atoms): 234 to 1,365 s each on 16 vCPUs (AMD EPYC, Intel Xeon).", "levels of the glass in our DFT code, once with HSE06 and twice with dielectric-dependent PBE0, 6 runs (131 atoms): 646 to 1,236 s each on 16 vCPUs (Intel Xeon).", "melt and quench of the insulator on the channel with PET-MAD, 10 runs (242 atoms): 723 to 1,331 s each on 16 vCPUs (AMD EPYC, Intel Xeon).", "r²SCAN relaxation of the stack in our DFT code, 10 runs (242 atoms): 180 to 331 s each on 16 vCPUs (AMD EPYC, Intel Xeon)."]}